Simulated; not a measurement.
{"material": "amorphous Ta₅₉Y₂₇Hf₇Zr₇ oxide", "family": "amorphous high-κ oxides", "design": {"base": "Ta", "second": "Zr", "second_percent": 7, "third": "Y", "third_percent": 27, "fourth": "Hf", "fourth_percent": 7, "nitrogen": 0}, "nominal_atomic_percent": {"Hf": 2.22, "O": 68.35, "Ta": 18.67, "Y": 8.54, "Zr": 2.22}, "method": "One cell of this glass, which learned potentials quenched from the melt and DFT then relaxed. One cell's values scatter about the glass's. Springs kept the hot anions from pairing. So fast a quench leaves more disorder than a real glass has, and the composition may really crystallise or unmix. VASP then calculated the cells in r²SCAN+rVV10 at one k-point, without spin. A cell counts as relaxed if no force is over 0.15 eV/Å. A learned potential proposes how the ions follow a strain or a field, and directions in which it slides are pinned. That can leave one cell's modulus a fifth too high. The moduli are Voigt's averages, an upper bound. Neighbours are counted within 1.32 times the cation's usual distance to its three nearest anions, and their means are over the cations. The mean bond length averages each kind of bond's median. The formation energy is from the elements' crystals and molecules, whose runs had their own cutoff and k-meshes, with no correction. The electrons' responses are plain r²SCAN's. The spectrum is of independent electrons on a finer mesh, with the empty bands raised by HSE06's shift. Tauc's line is fitted where α is 30,000 to 200,000 per cm, and no gap is given where it ends well below the cells' lowest transitions. The index is at 633 nm, from ε∞ in a finite field, with that spectrum's dispersion.", "check_against_measurements": {"summary": "Against measurements on dense films and bulk glasses of oxides and oxynitrides, this method's mean error, and its root-mean-square error in a change, were: density 1% low and 5% (45 cases); Young's modulus 18% low and 21% (29 cases); index 1% high and 3% (34 cases); dielectric constant κ 3% low and 37% (76 cases); Tauc gap 13% low and 23% (31 cases, and 1 with no value). Over amorphous materials of all sorts, they were 1% high and 2% for 50 bond lengths, and 1% high and 13% for 53 coordination numbers. No formation energy or thermal conductivity was compared.", "properties": {"density": {"bar": "met", "least_change_taken_as_resolved": "12%"}, "Young's modulus": {"bar": "missed, with an error in a change of 21% (23% among films), against a bar of 11% and 64% for predicting no change", "least_change_taken_as_resolved": "26%"}, "refractive index": {"bar": "missed, with an error in a change of 4.1% among films, against a bar of 3.5% and 19% for predicting no change", "least_change_taken_as_resolved": "7%"}, "dielectric constant κ": {"bar": "missed, with an error in a change of 37% (45% among films), against a bar of 15% and 90% for predicting no change", "least_change_taken_as_resolved": "57%"}, "Tauc gap": {"bar": "missed, with an error in a change of 23%, against a bar of 9% and 39% for predicting no change", "least_change_taken_as_resolved": "26%"}, "mean bond length": {"bar": "missed, with an error in a change of 2.7% among films, against a bar of 2% and 22% for predicting no change", "least_change_taken_as_resolved": "4%"}, "mean coordination number": {"bar": "missed, with an error in a change of 13% (15% among films), against a bar of 10% and 69% for predicting no change", "least_change_taken_as_resolved": "17%"}}}, "atoms_in_the_cell": {"Hf": 3, "O": 67, "Ta": 18, "Y": 8, "Zr": 2}, "density_g_per_cm3": 7.446, "youngs_modulus_gpa": 95.067, "mean_coordination": 6.387, "mean_bond_length_angstrom": 2.111, "formation_energy_ev_per_atom": -3.347, "static_dielectric_constant": 21.058, "refractive_index": 2.091, "tauc_gap_ev": 4.814, "bulk_modulus_gpa": 103.593, "shear_modulus_gpa": 35.287, "electronic_dielectric_constant": 4.215, "hse06_gap_between_levels_at_gamma_ev": 4.517, "failures": [], "structure_from_the_learned_potential": {"cubic_cell_side_angstrom": 10.917, "positions_angstrom": {"Hf": [[6.473, 6.799, 4.576], [2.587, 10.517, 8.241], [4.279, 6.256, 10.335]], "O": [[2.127, 10.054, 10.223], [9.705, 10.523, 3.474], [0.775, 1.572, 4.588], [3.276, 8.861, 7.215], [7.577, 5.987, 6.051], [1.108, 5.768, 2.002], [10.823, 3.086, 2.298], [3.719, 5.063, 8.027], [0.258, 6.428, 9.407], [2.979, 2.864, 5.468], [0.924, 0.82, 8.589], [4.947, 2.572, 8.635], [0.197, 3.198, 10.648], [6.796, 8.827, 5.382], [8.064, 10.903, 5.762], [6.829, 10.084, 9.421], [8.644, 3.217, 9.907], [8.436, 6.096, 8.52], [1.854, 9.989, 4.17], [5.288, 8.051, 10.862], [3.132, 4.402, 2.979], [2.012, 6.426, 6.83], [8.495, 3.71, 6.809], [8.597, 1.647, 1.658], [6.115, 5.117, 3.591], [6.395, 1.283, 10.846], [4.232, 10.195, 5.138], [9.605, 0.324, 9.605], [2.48, 4.919, 10.341], [3.346, 1.152, 7.074], [4.199, 0.155, 9.54], [5.418, 8.175, 3.001], [2.424, 9.886, 1.773], [10.112, 7.167, 6.677], [3.546, 1.086, 3.657], [4.961, 10.466, 1.506], [4.558, 5.729, 1.399], [8.253, 7.505, 3.746], [2.91, 7.354, 0.824], [8.901, 2.257, 4.403], [0.051, 8.411, 1.471], [10.839, 4.74, 7.514], [8.958, 9.227, 8.191], [6.573, 10.882, 3.44], [0.634, 8.983, 8.391], [5.397, 6.871, 8.409], [2.856, 7.659, 3.677], [2.959, 1.769, 0.696], [9.384, 8.173, 10.38], [5.654, 10.781, 7.326], [5.865, 4.95, 10.197], [7.377, 6.919, 1.345], [4.74, 6.856, 5.633], [1.457, 10.583, 6.499], [5.187, 3.944, 6.343], [0.352, 0.52, 1.94], [10.771, 8.229, 3.991], [10.256, 9.618, 6.082], [9.833, 1.329, 6.967], [2.8, 7.102, 9.121], [10.0, 5.271, 4.529], [7.666, 9.874, 1.023], [1.909, 3.421, 8.13], [8.854, 4.719, 1.408], [6.28, 1.726, 5.399], [6.005, 2.578, 2.309], [7.385, 1.703, 7.981]], "Ta": [[9.438, 3.144, 0.624], [3.399, 0.056, 0.41], [9.418, 5.37, 6.233], [10.528, 10.572, 7.734], [0.535, 9.703, 2.723], [8.079, 1.917, 6.122], [6.734, 0.946, 1.833], [2.506, 0.932, 5.202], [9.697, 7.389, 8.59], [10.331, 1.598, 3.322], [3.723, 3.166, 7.287], [1.721, 5.342, 8.515], [8.497, 9.858, 10.096], [2.899, 6.26, 2.402], [6.078, 10.606, 5.541], [5.999, 0.943, 8.975], [3.909, 7.084, 7.275], [6.363, 8.411, 1.349]], "Y": [[4.776, 3.341, 4.138], [1.846, 3.601, 1.167], [1.191, 8.385, 5.837], [1.274, 8.087, 10.556], [6.541, 4.883, 8.119], [10.535, 2.753, 8.523], [9.934, 6.492, 2.624], [6.522, 4.794, 1.39]], "Zr": [[8.864, 9.183, 4.761], [3.812, 9.564, 3.28]]}}, "structure_relaxed_by_dft": {"cubic_cell_side_angstrom": 10.869, "positions_angstrom": {"Hf": [[6.378, 6.776, 4.58], [2.585, 10.479, 8.227], [4.4, 6.295, 10.366]], "O": [[2.13, 9.988, 10.181], [9.645, 10.578, 3.453], [0.718, 1.623, 4.604], [3.353, 8.869, 7.261], [7.632, 6.014, 5.911], [1.113, 5.874, 1.828], [10.784, 3.124, 2.227], [3.664, 5.054, 7.864], [0.291, 6.407, 9.394], [2.926, 2.889, 5.483], [0.903, 0.83, 8.524], [4.813, 2.574, 8.756], [0.2, 3.16, 10.519], [6.78, 8.753, 5.476], [7.995, 0.013, 5.743], [6.734, 10.05, 9.363], [8.555, 3.283, 9.769], [8.495, 5.98, 8.366], [1.779, 9.986, 4.134], [5.541, 7.951, 0.164], [3.014, 4.399, 3.023], [2.013, 6.513, 6.845], [8.59, 3.703, 6.726], [8.563, 1.624, 1.647], [6.073, 5.06, 3.621], [6.438, 1.273, 10.815], [4.203, 10.061, 5.079], [9.532, 0.302, 9.592], [2.524, 4.956, 10.282], [3.34, 1.135, 7.025], [4.179, 0.182, 9.533], [5.312, 8.024, 3.023], [2.36, 9.865, 1.769], [10.113, 7.175, 6.606], [3.524, 1.091, 3.686], [4.911, 10.495, 1.553], [4.514, 5.564, 1.429], [7.982, 7.729, 3.453], [3.094, 7.435, 0.908], [8.807, 2.333, 4.355], [10.846, 8.463, 1.374], [0.016, 4.77, 7.41], [8.899, 9.174, 8.136], [6.68, 10.614, 3.415], [0.577, 8.905, 8.398], [5.428, 6.762, 8.443], [2.706, 7.622, 3.724], [2.945, 1.809, 0.709], [9.163, 8.021, 10.312], [5.627, 10.789, 7.307], [5.882, 4.86, 10.223], [7.525, 6.664, 1.317], [4.677, 6.809, 5.608], [1.453, 10.494, 6.482], [5.268, 3.822, 6.398], [0.332, 0.59, 1.9], [10.594, 8.234, 3.902], [10.191, 9.607, 6.02], [9.667, 1.296, 6.985], [2.889, 7.089, 9.136], [9.955, 5.383, 4.383], [7.691, 9.804, 1.045], [1.909, 3.399, 8.154], [8.835, 4.588, 1.382], [6.208, 1.655, 5.271], [5.969, 2.46, 2.38], [7.16, 1.971, 7.89]], "Ta": [[9.393, 3.062, 0.528], [3.365, 0.087, 0.443], [9.429, 5.4, 6.128], [10.465, 10.498, 7.703], [0.466, 9.716, 2.677], [8.001, 1.939, 6.061], [6.711, 0.847, 1.849], [2.441, 0.95, 5.195], [9.686, 7.352, 8.549], [10.255, 1.674, 3.279], [3.716, 3.152, 7.293], [1.737, 5.344, 8.457], [8.4, 9.776, 10.027], [2.885, 6.232, 2.421], [6.007, 10.527, 5.526], [5.939, 0.974, 8.962], [3.956, 7.074, 7.313], [6.626, 8.229, 1.603]], "Y": [[4.73, 3.295, 4.166], [1.841, 3.645, 1.082], [1.161, 8.322, 5.743], [1.376, 7.986, 10.58], [6.72, 4.553, 8.256], [10.529, 2.783, 8.384], [9.784, 6.528, 2.453], [6.499, 4.631, 1.448]], "Zr": [[8.758, 9.222, 4.702], [3.738, 9.445, 3.242]]}}, "run_times": ["melt and quench on the learned potential PET-MAD-S 1.6 (with VASP's single points, to correct its pressure), 6 runs (98 to 101 atoms): 5,513 to 7,797 s each on 4 vCPUs (AMD EPYC).", "r²SCAN+rVV10 relaxation in VASP, 6 runs (98 to 101 atoms): 656 to 3,181 s each on 16 vCPUs (AMD EPYC, Intel Xeon).", "r²SCAN response to a field in VASP, 4 runs (98 to 101 atoms): 1,035 to 2,970 s each on 16 vCPUs (AMD EPYC, Intel Xeon).", "r²SCAN+rVV10 force constants in VASP, 4 runs (98 to 101 atoms): 581 to 713 s each on 16 vCPUs (AMD EPYC).", "r²SCAN+rVV10 elastic constants in VASP, 6 runs (98 to 101 atoms): 1,069 to 1,803 s each on 16 vCPUs (AMD EPYC, Intel Xeon).", "HSE06 levels in VASP, 4 runs (98 to 101 atoms): 326 to 364 s each on 16 vCPUs (AMD EPYC).", "r²SCAN optical spectrum in VASP, 4 runs (98 to 101 atoms): 556 to 1,205 s each on 16 vCPUs (AMD EPYC, Intel Xeon)."]}